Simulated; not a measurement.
{"formula": "ScPt2In", "space_group": "Cmcm", "property": "Bader charges", "method": {"name": "r²SCAN, with Bader's analysis of the density", "program": "our DFT code", "known_error": "In our tests on over 100 crystals, our DFT code's and VASP's mean charges of an element differed by 0.01 e in the median, and by about 0.3 e at most, in perchlorates, where our DFT code's match a calculation with all the electrons."}, "notes": ["A Bader charge is not an oxidation state: in a salt it's usually smaller, and in an alloy it also counts how the atoms share the space.", "Our own script averages the atoms' charges, and gives any maximum of the density on a bond between two like atoms of a non-metal or metalloid to those atoms.", "Electrons between the atoms, as in an electride, count as an atom's unless the density has a maximum there.", "The values leave out spin–orbit coupling."], "caution": "The crystal's structure or ground state is in some doubt; see the notes after the results.", "structure": {"cell": {"a": 3.358, "b": 12.62, "c": 7.02}, "sites": [["Sc", "4c", 0, 0.0255, 0.25], ["Pt", "8f", 0, 0.3909, 0.0455], ["In", "4c", 0, 0.7528, 0.25]], "relaxed_in": "r²SCAN", "starting_structure": "a calculated one from the Alexandria database"}, "values": {"mean_charges_e": {"Sc": 1.72, "Pt": -1.19, "In": 0.66}, "mean_basin_volumes_Å3": {"Sc": 10.1, "Pt": 23.3, "In": 17.8}}, "ground_state": {"method": "r²SCAN", "program": "our DFT code", "energy_above_hull_meV_per_atom": 33, "magnetic_order": "none"}, "notes_on_the_results": {"notes": ["The remaining notes are on the crystal's structure and ground state.", "The crystal lies 33 meV per atom above another structure of this formula, one from our own calculations in space group Pmma.", "Another structure of this formula, one from the Materials Project in space group Fm-3m, lies 22 meV per atom below the crystal."]}, "run_times": {"this_property": ["Our DFT code, r²SCAN single point with Bader charges (8 atoms, 600 k-points): 42 s on 4 vCPUs (Intel Xeon)."]}}